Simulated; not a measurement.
{"formula": "Y6GaSe5", "space_group": "C2/m", "property": "relaxed structure and formation energy", "method": {"name": "r²SCAN", "program": "dft", "known_error": "On compounds other than oxides and halides in our tests, it missed measured formation enthalpies by 0.06 eV per atom and volumes by 1.6% on average. Its competing phases and elements may have used any of our builds. Put on one zero, their energies agreed within 0.13 meV per atom in nine of ten, but about one magnetic run in fifty ended in another state."}, "notes": ["A learned potential took the relaxation's first steps, and DFT finished it. No distortion of lower symmetry was looked for, except any that an order of spins or orbitals brings, so the crystal may be unstable against one.", "The hull is built from a list of measured and predicted phases of these elements, in the same method. Most of those were relaxed by a learned potential and then loosely by DFT, which in a few left the potential's cell as it was.", "In our tests the cohesive energies of 22 transition metals missed by 0.4 eV per atom on average, and a compound carries its elements' errors in proportion.", "The states at the Fermi level are averaged over about 0.1 eV.", "A label such as Y1 counts that element's sites, in the structure's order.", "The formation energy is relative to hcp Y (ferromagnetic in r²SCAN, unlike the real metal; the moments lower that metal by about 40 meV per Y atom), α-Ga and trigonal Se.", "Our list of phases has no other structure of this formula, so none was compared."], "values": {"formation_energy_eV_per_atom": -1.867, "energy_above_hull_meV_per_atom": 0, "cohesive_energy_eV_per_atom": 5.22, "band_gap_eV": 0.0, "states_at_fermi_level_per_eV_per_atom": 0.36, "unenhanced_sommerfeld_coefficient_mJ_per_K2_per_mol_of_atoms": 0.84, "density_g_per_cm3": 5.65, "volume_Å3_per_atom": 24.42, "magnetic_order": "none", "dimensions_of_bonding": 3, "is_polar": false, "nearest_neighbours_Å": {"Y–Ga": 2.81, "Y–Se": 2.9}, "neighbours": {"Y1": "1 Ga at 2.81 Å and 5 Se (2 at 2.91, 2 at 2.93 and 1 at 2.99 Å)", "Y2": "1 Ga at 2.81 Å and 5 Se (2 at 2.90, 2 at 2.91 and 1 at 2.96 Å)", "Ga": "6 Y at 2.81 Å [octahedron]", "Se1": "6 Y (4 at 2.90 and 2 at 2.99 Å)", "Se2": "6 Y at 2.91 Å", "Se3": "6 Y (2 at 2.90, 2 at 2.93 and 2 at 2.96 Å)"}, "shortest_distances_of_other_pairs_Å": {"Y–Y": 3.97}, "lowest_mixture_of_other_formulas": [{"formula": "Y5GaSe4", "space_group": "I4/m", "share_of_atoms": 0.833, "formation_energy_eV_per_atom": -1.832, "structure_is_from": "Alexandria"}, {"formula": "YSe", "space_group": "Fm-3m", "share_of_atoms": 0.167, "formation_energy_eV_per_atom": -2.008, "structure_is_from": "the Materials Project"}], "energy_above_that_mixture_meV_per_atom": -6}, "structure": {"cell": {"a": 7.109, "b": 12.307, "c": 7.104, "beta": 109.43}, "sites": [["Y", "4i", 0.241, 0, 0.7565], ["Y", "8j", 0.2418, 0.1612, 0.2423], ["Ga", "2a", 0, 0, 0], ["Se", "2d", 0, 0.5, 0.5], ["Se", "4g", 0, 0.3339, 0], ["Se", "4h", 0, 0.1705, 0.5]], "relaxed_in": "r²SCAN", "before_relaxation": {"source": "a calculated one from the Alexandria database", "space_group": "C2/m", "cell": {"a": 7.136, "b": 12.334, "c": 7.124, "beta": 109.36}, "sites": [["Y", "4i", 0.2422, 0, 0.7559], ["Y", "8j", 0.2425, 0.1619, 0.2433], ["Ga", "2a", 0, 0, 0], ["Se", "2d", 0, 0.5, 0.5], ["Se", "4g", 0, 0.3337, 0], ["Se", "4h", 0, 0.17, 0.5]]}}, "notes_on_the_results": {"notes": ["Through its 5 Se, each Y shares edges with 8 Y, and corners with 9 Y (Y–Se–Y 86 to 180°). That count leaves out Ga.", "The relaxed crystal is itself among the listed phases, one from Alexandria.", "No lower state came from starting with parallel spins."]}, "run_times": {"relaxation_and_ground_state": ["The learned potential PET-MAD, first guess at the structure, which DFT may not use (12 atoms): 13 s on 4 vCPUs (AMD EPYC).", "r²SCAN single point, 2 runs (12 atoms): 15 s (5×5×5 k-mesh, light settings) and 16 s (32 k-points, spin-polarised) on 4 vCPUs (AMD EPYC).", "r²SCAN single point, 3 runs (12 atoms): from 10 s (5×5×5 k-mesh, spin-polarised, light settings) to 12 s (288 k-points) on 16 vCPUs (AMD EPYC), summing to 33 s.", "r²SCAN relaxation, 2 runs (12 atoms, 4 steps): 13 s (135 k-points) and 22 s (288 k-points) on 16 vCPUs (AMD EPYC).", "r²SCAN single point with band energies (12 atoms, 180 k-points, bands at 230 k-points): 21 s on 16 vCPUs (AMD EPYC).", "Together these used 27 vCPU-minutes."]}}